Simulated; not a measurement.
{"step": "SiCl2I2* → SiCl2I* + I*", "face": "NiSi(010)", "about": "Part of a network of reactions for the thermal atomic layer deposition of NiSi on itself. The slab was cut from the crystal at rev-vdW-DF2's lattice (a = 5.156, b = 3.364, c = 5.600 Å), and is 6.7 Å thick, with its lowest 40% of atoms held and Ni and Si outermost. In rev-vdW-DF2 its surface energy is 16% above that of the lowest face that was tried, (111), at chemical potentials midway between those of the film's equilibria with its two neighbouring solids. In rev-vdW-DF2's tests of this slab with Cl, CO and an adatom, a finer k-mesh than the energies' moved an energy of adsorption by up to 0.01 eV (0.9%), a wider cell (where the site was the same) by 0.05 eV (3.9%), and more held layers by 0.03 eV (2.3%), where the percentages are of those energies' mean size. Large adsorbates in the wide cell also shift the top atoms sideways, by up to 0.5 Å, which those tests don't cover. ", "method": "Plane-wave PAW DFT in our DFT code. rev-vdW-DF2 made the structures and vibrations, from starts that learned potentials proposed, and r²SCAN+rVV10, optB88-vdW and RPBE are single points on those structures. optB88-vdW is close kin to rev-vdW-DF2, so their agreement shows little, and RPBE has no dispersion, so it binds large fragments too weakly. A star marks what is adsorbed. Each fragment is alone in its cell on a clean face, where a film that grows is crowded and rough. Energies are electronic, with no zero-point energy unless they say so. The slab is Ni40Si40, with its lowest 32 atoms held, in a cell of 1.16 nm² by 25 Å, with a dipole correction. Its k-mesh is 2×2 shifted for structures and 3×3 shifted for energies, which are extrapolated from a Gaussian smearing of 0.2 eV. Each energy had a search for lower electronic states. rev-vdW-DF2's also tested for a magnet, and the other methods have spin only where it found one. Wavenumbers are with the slab held still, so by the reduced mass the stretch of a bond to one of its atoms is too low, by up to about half where that atom is much the lighter. Reactants and products are each at their lowest found, and apart, from runs that aren't among those timed here. For a metal complex that any cycle doses, a whole silane, H2, O2, O3 and N2O, that is only among the forms in which it lands from the gas. Free molecules and solids were relaxed in rev-vdW-DF2 too, in cells and meshes of their own, and each method has one cutoff for them and the slab. Atoms count as bonded within 1.22 times the sum of their covalent radii plus 0.1 Å, and hollows of different stacking aren't told apart.", "search": "The learned potential PET-MAD began 18 scans and 40 guesses with the bonds half made, and refined the lowest, which it also tried at 24 other places. Another learned potential climbed from 32 copies of the lowest tops. DFT tried 4 of the lowest paths, and a lower one may exist. Moves between sites and conformers are taken to be faster than the step. One calculator jumped between all these structures, which is the likely cause of any warning on its trajectory's energy.", "known_errors": ["Against 15 barriers of small molecules on Ru, Rh, Ir and NiAl, derived from measurements (three are those of functionals that match molecular beams, one of them RPBE), the mean absolute error was 0.41 eV (46% of the mean size) in rev-vdW-DF2, 0.50 (55%) in r²SCAN+rVV10, 0.35 (39%) in optB88-vdW and 0.16 (18%) in RPBE. On average rev-vdW-DF2 put the 7 from the gas 0.56 eV (77%) too low, the 5 splittings on the surface 0.29 eV (31%) too low and the 3 recombinations 0.28 eV (22%) too high. In rev-vdW-DF2, 29 differences between them of over 0.2 eV (0.87 on average) were 58% off, and 86% had the right sign. So rev-vdW-DF2 missed our pass mark (0.2 eV and 25%, with differences under 50% off and 85% right in sign). RPBE met it. Trends between faces are barely tested. No measured case had a halogen, a precursor or a large ligand, or was on Mo or a silicide.", "A random 162 steps were searched again on PET-MAD alone, about three times as hard and from another seed. In rev-vdW-DF2 its top was over 0.1 eV lower (about 14% of a typical barrier) in 24, and that much higher in 11. Only 10 of the lower ones were converged saddles that lead to the products, and those were at most 0.5 eV lower.", "As a test of the program alone, VASP made r²SCAN+rVV10 single points on the same structures for 1099 steps of smaller fragments without spin. Its barriers differed from our DFT code's by a mean 0.004 eV (0.6% of their mean size), and by at most 0.03."], "outcome": "The top is a saddle that was converged on DFT's forces, with a negative curvature along its mode. DFT relaxations from its two sides gave the structures before and after it. Those could stop at 0.05 eV/Å, so either may be a shelf and no true minimum.", "top_above_the_reactants_eV": {"rev-vdW-DF2": 0.19, "r²SCAN+rVV10": 0.31, "optB88-vdW": 0.17, "RPBE": 0.23, "range": "0.14 eV, 62% of their mean size (0.14 eV without RPBE)"}, "top_above_the_free_molecule_eV": {"rev-vdW-DF2": -0.67, "r²SCAN+rVV10": -0.6, "optB88-vdW": -0.72, "RPBE": 0.55, "range": "1.27 eV, 200% of their mean size (0.12 eV without RPBE)", "signs": "differ, but only by RPBE's"}, "reaction_energy_eV": {"rev-vdW-DF2": -1.47, "r²SCAN+rVV10": -1.69, "optB88-vdW": -1.45, "RPBE": -1.27, "range": "0.42 eV, 29% of their mean size (0.24 eV without RPBE)", "signs": "agree"}, "rates": {"about": "By transition-state theory, at kT/h over the highest in free energy of the top and the two sides, with no tunnelling, diffusion or count of equivalent paths. Where two fragments meet, a constant is per site, and is to be multiplied by both coverages. The adsorbate's atoms vibrate harmonically on a rigid slab, with imaginary modes and those under 50 cm⁻¹ raised to that, which understates the entropy of what is loosely bound.", "°C": [200, 300, 400], "forward": {"rev-vdW-DF2_zero_point_change_to_the_top_eV": -0.02, "rev-vdW-DF2_prefactor_over_the_top_at_300_°C_per_s": "4.4e+12", "log10_rate_constant_per_s": {"rev-vdW-DF2": [10.8, 11.1, 11.4], "r²SCAN+rVV10": [9.5, 10.1, 10.5], "optB88-vdW": [11.0, 11.3, 11.5], "RPBE": [10.4, 10.8, 11.1], "range": [1.5, 1.2, 1.0], "range_without_RPBE": [1.5, 1.2, 1.0]}}, "backward": {"rev-vdW-DF2_zero_point_change_to_the_top_eV": -0.02, "rev-vdW-DF2_prefactor_over_the_top_at_300_°C_per_s": "8.8e+12", "log10_rate_constant_per_s": {"rev-vdW-DF2": [-4.5, -1.4, 0.7], "r²SCAN+rVV10": [-8.2, -4.5, -1.9], "optB88-vdW": [-4.1, -1.1, 1.0], "RPBE": [-2.8, 0.0, 1.9], "range": [5.4, 4.5, 3.8], "range_without_RPBE": [4.1, 3.4, 2.9]}}, "from_the_gas": {"about": "Of an ideal gas that is trapped at every collision, and then either leaves or takes this step, on 15 sites a nm².", "collisions_per_site_and_s_at_10_Pa": [4300.0, 3900.0, 3600.0], "log10_chance_per_collision": {"rev-vdW-DF2": [0.0, 0.0, -0.1], "r²SCAN+rVV10": [0.0, -0.1, -0.2], "optB88-vdW": [0.0, 0.0, 0.0], "RPBE": [-10.4, -9.2, -8.3], "range": [10.4, 9.2, 8.3], "range_without_RPBE": [0.0, 0.1, 0.2]}}}, "in_rev-vdW-DF2": {"apart": {"SiCl2I2*": "I to 1 Ni; I to 1 Si", "SiCl2I*": "Si to 1 Si; I to 1 Ni", "I*": "I to 1 Ni and 2 Si"}, "along_the_path": {"before": {"eV_against_the_top_on_the_structures_mesh": -0.09, "parting_Si2–I4_Å": 2.5, "bonded": "I to 1 Ni (×2)"}, "top": {"eV_against_the_top_on_the_structures_mesh": 0.0, "parting_Si2–I4_Å": 2.81, "bonded": "I to 1 Ni and 1 Si; I to 1 Ni"}, "after": {"eV_against_the_top_on_the_structures_mesh": -1.6, "parting_Si2–I4_Å": 4.81, "bonded": "Si to 1 Si; Cl to 1 Ni; I to 1 Ni and 1 Si"}}, "at_the_top": {"bonds_to_the_slab_Å": {"I4–Ni(s)": [2.72], "I4–Si(s)": [2.91], "I5–Ni(s)": [2.69]}, "own_bonds_Å": {"Cl1–Si2": 2.08, "Si2–Cl3": 2.1, "Si2–I4": 2.81, "Si2–I5": 2.64}, "bader_charge_e": -0.29, "bader_charges_e": {"Cl1": -0.71, "Si2": 1.6, "Cl3": -0.72, "I4": -0.18, "I5": -0.28}, "work_function_eV": {"clean": 5.01, "with_it": 5.09}, "d_band_centre_of_the_bonded_atoms_when_clean_eV": -1.77, "largest_move_of_a_slab_atom_Å": 0.17, "wavenumbers_cm-1": "42i 14 24 34 38 51 64 72 83 97 97 184 272 457 505", "structure_Å": "Cl1 0.00 0.00 5.68; Si2 -0.14 0.43 3.65; Cl3 -1.69 1.83 3.47; I4 2.21 1.00 2.22; I5 -1.03 -1.79 2.53; Si(s) 4.13 1.35 0.07; Ni(s) 0.69 0.50 0.03; Ni(s) 0.02 -2.12 0.08"}}, "notes": ["SiCl2I2* is taken as it lands from the gas, with no full bond from its Si to the slab. A form with one may be much lower, and may be the one in which it lands on another face.", "In RPBE the reactant lies above the free molecule at this structure, so that method's rates here mean little."], "run_times": ["a search for a fragment's poses with the learned potential PET-MAD (85 atoms): 484 s on 16 vCPUs (AMD EPYC).", "a search for a step's saddles with the learned potential PET-MAD (85 atoms): 832 s on 16 vCPUs (AMD EPYC).", "rev-vdW-DF2 search for a saddle and its ends in our DFT code, with the learned potential PET-MAD choosing the steps, 2 runs (85 atoms): 641 to 916 s each on 16 vCPUs (AMD EPYC).", "rev-vdW-DF2 relaxation of a slab in our DFT code (80 atoms): 40 s on 16 vCPUs (Intel Xeon).", "rev-vdW-DF2 single point on a slab in our DFT code, with a search for lower electronic states, 3 runs (80 to 85 atoms): 38 to 545 s each on 16 vCPUs (AMD EPYC, Intel Xeon).", "r²SCAN+rVV10 single point on a slab in our DFT code, with a search for lower electronic states, 2 runs (80 to 85 atoms): 246 to 477 s each on 16 vCPUs (Intel Xeon).", "optB88-vdW single point on a slab in our DFT code, with a search for lower electronic states, 2 runs (80 to 85 atoms): 35 to 60 s each on 16 vCPUs (AMD EPYC).", "RPBE single point on a slab in our DFT code, with a search for lower electronic states, 2 runs (80 to 85 atoms): 28 to 60 s each on 16 vCPUs (AMD EPYC).", "searches for saddles and their ends with a learned potential, and not DFT (85 atoms): 23 s on one shared H100.", "rev-vdW-DF2 force constants of an adsorbate by finite differences in our DFT code (85 atoms): 336 s on 16 vCPUs (AMD EPYC)."]}